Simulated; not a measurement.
{"formula": "C6H8CdCl2N2", "space_group": "P2_1/m", "property": "refractive index and optical absorption", "method": {"name": "r²SCAN+rVV10 by independent particles, moved to HSE06's gap, without excitons, local fields, phonons or spin–orbit coupling", "program": "dft", "known_error": "In our tests on 54 crystals with direct gaps over 1.2 eV, it missed the refractive index measured below the gap by 3% on average, while Abbe numbers were about a quarter too high, and absorption near the edge was often only half the measured."}, "notes": ["Local fields would lower the index and the absorption most for light polarised perpendicular to its chains.", "The onsets rest on HSE06's gap, which is too narrow in such halides, and leave out excitons, which lower a real edge and so take back part of that error. In our tests on five, that gap lay from 1.5 eV under the measured edge of absorption to 0.3 above it.", "Coordinates of k are in the reciprocal axes of the conventional cell.", "The remaining notes are on the crystal's structure and ground state.", "The gap in r²SCAN+rVV10 is typically 20 to 30% too narrow, by our tests."], "values": {"refractive_index_at_long_wavelengths": 1.79, "electronic_permittivity": 3.22, "refractive_index_at_589_nm": 1.84, "refractive_index_at_589_nm_by_polarisation": {"at 30° from a": 1.64, "along b": 1.91, "at 12° from c": 1.95}, "birefringence_at_long_wavelengths": 0.279, "birefringence_at_589_nm": 0.315, "abbe_number": 25, "onset_of_direct_absorption_at_1_per_μm_eV": 4.52, "onset_above_band_gap_eV": 0.31, "onset_of_direct_absorption_at_10_per_μm_eV": 4.79, "direct_absorption_at_589_nm_per_μm": 0, "efficiency_of_an_ideal_solar_cell_0.5_μm_thick_by_direct_absorption_percent": 0.0}, "structure": {"cell": {"a": 6.062, "b": 7.517, "c": 9.954, "beta": 107.63}, "sites": [["N", "4f", 0.3421, 0.0587, 0.1892], ["H", "4f", 0.1741, 0.0848, 0.6068], ["H", "4f", 0.2546, 0.5779, 0.4105], ["H", "4f", 0.4015, 0.5655, 0.2211], ["H", "4f", 0.459, 0.1149, 0.1467], ["Cd", "2a", 0, 0, 0], ["C", "4f", 0.2119, 0.1576, 0.5224], ["C", "4f", 0.2573, 0.0663, 0.4125], ["C", "4f", 0.3074, 0.1568, 0.3034], ["Cl", "2e", 0.1135, 0.25, 0.8499], ["Cl", "2e", 0.7607, 0.25, 0.0827]], "relaxed_in": "r²SCAN+rVV10", "starting_structure": "a measured one from the Crystallography Open Database"}, "ground_state": {"method": "r²SCAN+rVV10", "program": "dft", "energy_above_hull_meV_per_atom": 137, "magnetic_order": "none"}, "notes_on_the_results": {"notes": ["Every transition is moved up by 0.77 eV, which makes the least direct gap 4.33 eV, as in HSE06. The band gap in HSE06 is 4.21 eV, and without phonons nothing is absorbed between the two.", "The transition across r²SCAN+rVV10's least direct gap, at a point near k = (0.03, 0, −0.16), is weak: its Kane energy 2|p|²/m is 0.15 eV, as a mean over polarisations. The first transition at that point whose mean Kane energy is 1 eV or more lies 0.85 eV higher.", "Some polarisation reaches 1 per μm at 4.36 eV, and at 4.67 eV all of them do, a spread of 0.31 eV. The first polarisation lies nearly perpendicular to the ab plane and the last along a, 85° apart.", "Up to 11 eV, the mean ε₂, smoothed, has 6 peaks, of which the lowest in energy and the most prominent are 4.3 at 5.2 eV, 3.3 at 6.0 eV, 2.7 at 9.2 eV and 2.4 at 10.0 eV."]}, "run_times": {"this_property": ["HSE06 single point with band energies (38 atoms, 12 k-points, bands at 7 k-points): 30 s on 16 vCPUs (AMD EPYC).", "r²SCAN+rVV10 single point with independent-particle optics, 2 runs (38 atoms, 40 k-points): 23 s (1 k-point for the optics, 61 empty bands) and 6.8 min (100 empty bands) on 16 vCPUs (AMD EPYC).", "Together these used 2.0 vCPU-hours."]}}